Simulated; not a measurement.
{"formula": "Sr4Au3Sn", "space_group": "Pmm2", "property": "Mössbauer parameters", "of": {"nucleus": "119Sn"}, "method": {"name": "r²SCAN", "program": "dft", "known_error": "In our tests its isomer shifts missed 27 measured ones by 0.12 mm/s on average, and its splittings were typically a quarter off, and too large for tin(II)."}, "notes": ["The parameters are for atoms at rest. Velocities are for the γ ray of 23.87 keV. The splitting has the sign of eQVzz, for the excited level's tabulated quadrupole moment Q of −132 mb (Stone, IAEA, INDC(NDS)-0833, 2021).", "The isomer shift is against CaSnO₃ or SnO₂, from the density at the nucleus by a straight line that is fitted to the measured shifts of 27 sites. How well it ranks similar crystals hasn't been tested.", "Spin–orbit coupling is left out, which can move the gradients at and beside Au and Sn. In our tests it moved some heavy elements' by next to nothing, and Bi's in Bi₂Se₃ by over half."], "values": {"sites": {"Sn": {"isomer_shift_mm_per_s": 2.07, "quadrupole_splitting_mm_per_s": -0.53, "Vzz_1e21_V_per_m2": 6.16, "asymmetry": 0.47, "Vzz_axis": "along a"}}}, "structure": {"cell": {"a": 4.331, "b": 4.812, "c": 11.834}, "sites": [["Sr", "1a", 0, 0, 0], ["Sr", "1b", 0, 0.5, 0.2873], ["Sr", "1c", 0.5, 0, 0.5014], ["Sr", "1d", 0.5, 0.5, 0.7747], ["Au", "1a", 0, 0, 0.7126], ["Au", "1b", 0, 0.5, 0.567], ["Au", "1c", 0.5, 0, 0.2208], ["Sn", "1d", 0.5, 0.5, 0.0669]], "relaxed_in": "r²SCAN", "starting_structure": "a calculated one from the Alexandria database"}, "ground_state": {"method": "r²SCAN", "program": "dft", "energy_above_hull_meV_per_atom": 52, "magnetic_order": "none"}, "notes_on_the_results": {"notes": ["At Sn, a coarser mesh of k-points changes the quadrupole splitting by 0.03 mm/s.", "By Löwdin's projections, Sn's valence shell holds 1.37 s and 3.17 p electrons, of which the p orbital along the axis of Vzz holds 0.98 electrons, and the two across it 1.09 each on average. These counts move charge from anions to cations, so they compare only between sites with like neighbours, and to about 0.03 electron. In our tests an imbalance of under 0.2 electron followed the gradient poorly. In a few test crystals an s electron was worth about +3.6 mm/s of shift, and a p electron −0.4."]}, "run_times": {"this_property": ["r²SCAN single point with electric field gradients, 2 runs (8 atoms): 26 s (792 k-points) and 28 s (1,560 k-points) on 16 vCPUs (AMD EPYC).", "r²SCAN single point (8 atoms, 336 k-points): 43 s on 4 vCPUs (AMD EPYC).", "Together these used 17 vCPU-minutes."]}}